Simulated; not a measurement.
{"formula": "DyAl3", "space_group": "R-3m", "property": "surface energy and work function", "of": {"face": "(0 0 0 1)", "termination": "Dy, with 3 Al at 0.11 Å beneath it as cut"}, "method": {"name": "r²SCAN on a slab", "program": "our DFT code", "known_error": "In our r²SCAN tests, work functions were 0.2 eV too low on average and up to 0.7 (37 faces of 16 crystals), and five elements' mean surface energies within 21% of measurement; compounds' are untested."}, "notes": ["The surface stress is rough: in our test on one face of a metal, it went from 0.8 to 1.9 N/m with the mesh and the thickness.", "The cut breaks 18.3 Al–Al (2.84 Å) and 18.3 Dy–Al (3.02 Å) bonds per nm², for the two new faces together.", "The slab is bare and stoichiometric. A learned potential (PET-OMat) chose its cut and starting positions, from which r²SCAN relaxed it. A reconstruction may have been missed, and no other thickness was tried.", "The remaining notes are on the crystal's structure and ground state.", "Dy is calculated as trivalent, with its 4f electrons held in the core, so their moment and levels are left out. Its PAW file is pslibrary's, regenerated with an added f projector that was set by agreement with VASP."], "structure": {"cell": {"a": 6.154, "c": 21.04}, "sites": [["Dy", "3a", 0, 0, 0], ["Dy", "6c", 0, 0, 0.218], ["Al", "9e", 0.5, 0, 0], ["Al", "18h", 0.1468, 0.8532, 0.5564]], "relaxed_in": "r²SCAN", "starting_structure": "a calculated one from the Materials Project", "slab": {"atoms": 24, "thickness_A": 14.0, "surface_cell": {"a": 6.15, "b": 6.15, "gamma": 120.0}}}, "values": {"surface_energy_J_per_m2": 1.36, "work_function_eV": 4.01, "tensile_surface_stress_averaged_over_directions_N_per_m": 2.0, "outer_atoms_move_out_from_slab_middle_A": {"Dy": 0.01}}, "ground_state": {"method": "r²SCAN", "program": "our DFT code", "energy_above_hull_meV_per_atom": 0, "magnetic_order_without_4f_moments": "none"}, "run_times": {"this_property": ["The learned potential PET-OMat, first guess at the structure, which DFT may not use (12 atoms): 8 s on 4 vCPUs (Intel Xeon).", "The learned potential PET-OMat, screening and relaxations of candidate slabs, 3 runs (at most 112 atoms): from 37 s (1 face) to 3.6 min (12 faces) on 16 vCPUs (AMD EPYC), summing to 5.3 min.", "Our DFT code, r²SCAN relaxation in a fixed cell, 4 runs (cell with vacuum): from 12 s (24 atoms, 36 k-points, 5 steps) to 1.8 min (48 atoms, 18 k-points, 6 steps) on 16 vCPUs (Intel Xeon), summing to 3.7 min.", "Our DFT code, r²SCAN single point, 8 runs: from 9 s (24 atoms, 81 k-points, cell with vacuum) to 78 s (36 atoms, 63 k-points, cell with vacuum) on 16 vCPUs, summing to 5.6 min.", "Together these used 3.9 vCPU-hours.", "These runs were for 4 cuts of its faces together."]}}